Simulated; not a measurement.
{"formula": "Cs2SnI2Cl4", "space_group": "I4/mmm", "property": "Bader charges", "method": {"name": "r²SCAN+rVV10, with Bader's analysis of the density", "program": "our DFT code", "known_error": "In our tests on over 100 crystals, our DFT code's and VASP's mean charges of an element differed by 0.01 e in the median, and by about 0.3 e at most, in perchlorates, where our DFT code's match a calculation with all the electrons."}, "notes": ["A Bader charge is not an oxidation state: in a salt it's usually smaller, and in an alloy it also counts how the atoms share the space.", "Our own script averages the atoms' charges, and gives any maximum of the density on a bond between two like atoms of a non-metal or metalloid to those atoms.", "The values leave out spin–orbit coupling.", "The remaining notes are on the crystal's structure and ground state.", "The gap of a halide in r²SCAN+rVV10 is typically 25 to 35% too narrow, by our tests.", "With spin–orbit coupling a gap in r²SCAN+rVV10 is usually too narrow, so it needn't be nearer the real one than the gap without."], "values": {"mean_charges_e": {"Cs": 0.87, "Sn": 1.86, "I": -0.46, "Cl": -0.67}, "mean_basin_volumes_Å3": {"Cs": 38.5, "Sn": 14.0, "I": 45.9, "Cl": 32.5}}, "structure": {"cell": {"a": 7.911, "c": 10}, "sites": [["Cs", "4d", 0, 0.5, 0.25], ["Sn", "2a", 0, 0, 0], ["I", "4e", 0, 0, 0.2818], ["Cl", "8h", 0.2212, 0.2212, 0]], "relaxed_in": "r²SCAN+rVV10", "starting_structure": "a calculated one, made by putting other elements into a structure from the Materials Project or the Crystallography Open Database and relaxing it with the learned potential PET-OMat"}, "ground_state": {"method": "r²SCAN+rVV10", "program": "our DFT code", "energy_above_hull_meV_per_atom": 19, "magnetic_order": "none"}, "run_times": {"this_property": ["Our DFT code, r²SCAN+rVV10 single point with Bader charges (9 atoms, 5×5×5 k-mesh): 20 s on 4 vCPUs (Intel Xeon)."]}}